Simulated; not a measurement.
{"formula": "SrTi4O8", "space_group": "C2/m", "property": "band gap and magnetic moments under pressure", "method": {"name": "r²SCAN+U (U = 1.4 eV on Ti), from cells of slightly less and more volume with the shape and atoms relaxed, at 0 K", "program": "dft", "known_error": "In our tests of r²SCAN on nine mostly stiff crystals without moments, the gap's dE/d ln V was on average 1.0 eV from the measured one and its dE/dP 7 meV per GPa, though a soft crystal's error per GPa can be many times that, and those tests say nothing of a magnet's slopes."}, "notes": ["The remaining notes are on the crystal's structure and ground state.", "r²SCAN+U can choose the wrong magnetic order, or give one to a crystal that really has none.", "A U can give moments to a compound with one d electron that really has none, as it does the metal SrVO₃, and VO₂, whose ions really pair.", "With a U, an order of the d orbitals can distort a crystal far more than it really does."], "caution": "Some of these results are doubtful; see the notes after them.", "structure": {"cell": {"a": 10.42, "b": 5.98, "c": 6.841, "beta": 119.35}, "sites": [["Sr", "2a", 0, 0, 0], ["Ti", "2c", 0, 0, 0.5], ["Ti", "2d", 0, 0.5, 0.5], ["Ti", "4f", 0.25, 0.25, 0.5], ["O", "4i", 0.2201, 0, 0.6626], ["O", "4i", 0.2681, 0, 0.3236], ["O", "8j", 0.0346, 0.2509, 0.3248]], "relaxed_in": "r²SCAN+U (U = 1.4 eV on Ti)", "starting_structure": "a calculated one from the Alexandria database"}, "values": {"gap_slope_with_pressure_meV_per_GPa": -13.7, "gap_slope_with_log_volume_eV": 1.11, "least_direct_gap_slope_with_log_volume_eV": null, "log_moment_slope_with_log_volume": 0.41, "hydrostatic_bulk_modulus_GPa": 81.0}, "ground_state": {"method": "r²SCAN+U", "program": "dft", "energy_above_hull_meV_per_atom": 89, "band_gap_eV": 0.69, "magnetic_order": "antiferromagnetic", "kind_of_order_is_decided_in_this_method": false}, "notes_on_the_results": {"notes": ["With 2% less and more volume (steps of 0.02 in ln V), and the shape and atoms relaxed, in the same magnetic order, the pressure changes by +1.69 and −1.55 GPa, which is a bulk modulus of 81.0 GPa. Each 1% of volume changes a by 0.22%, b by 0.18% and c by 0.52%, and the angles too.", "The r²SCAN+U gap changes by −22 meV when squeezed and by +23 meV when stretched, so dE/d ln V is 1.11 eV and dE/dP is −13.7 meV per GPa.", "The least direct gap changes by −37 meV when squeezed and by +27 meV when stretched. Those make no single slope. The squeezed side alone gives a dE/d ln V of 1.87 eV and the stretched side 1.34, and neither counts as a result.", "The integral of the spin density's size, which is 0.15 μB per atom, changes by −0.86% when squeezed and by +0.77% when stretched, so d ln m/d ln V is 0.41.", "The remaining notes are on the crystal's structure and ground state.", "The crystal's relaxation began in space group R-3m with 13 atoms in the primitive cell, and didn't keep that symmetry.", "The magnetic order is undecided, since the states that were compared may fill their orbitals differently.", "Against the structure on which the magnetic orders were first compared, the lowest one's relaxation strains the crystal by up to 1.6% and shifts atoms by up to 0.10 Å."]}, "run_times": {"this_property": ["r²SCAN+U relaxation in a fixed cell, 7 runs (26 atoms, 96 k-points, spin-polarised): from 64 s (1 step) to 5.6 min (6 steps) on 16 vCPUs (Intel Xeon), summing to 23 min.", "r²SCAN+U single point with band energies, 3 runs (26 atoms, 96 k-points, bands at 44 k-points, spin-polarised): 49 to 95 s each on 16 vCPUs (Intel Xeon), summing to 3.7 min.", "Together these used 7.2 vCPU-hours."]}}